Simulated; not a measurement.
{"formula": "C16H14CdN2O6", "space_group": "C2/c", "property": "band gap", "method": {"name": "HSE06, without phonons or spin–orbit coupling, but for the values that name the coupling", "program": "dft", "known_error": "In our tests on 150 semiconductors to which it gave 1 to 4 eV, HSE06 missed the measured gap by 0.3 eV on average, and was up to about 1 eV too narrow in ionic ones."}, "notes": ["HSE06's band edges were sought on its k-mesh, at points where the ground state's bands lie at or near their edges, and where its own levels pointed to a narrower gap. So a place that symmetry doesn't fix is usually taken from those bands, and is only rough.", "Coordinates of k are in the reciprocal axes of the conventional cell."], "structure": {"cell": {"a": 11.183, "b": 13.078, "c": 11.037, "beta": 114.1}, "sites": [["N", "8f", 0.0561, 0.2102, 0.3862], ["H", "8f", 0.0601, 0.4403, 0.8718], ["H", "8f", 0.1265, 0.1358, 0.5656], ["H", "8f", 0.1519, 0.4628, 0.5841], ["H", "8f", 0.1423, 0.0387, 0.085], ["H", "8f", 0.1614, 0.2096, 0.0643], ["H", "8f", 0.1919, 0.2942, 0.7007], ["H", "8f", 0.2002, 0.0246, 0.7231], ["Cd", "4e", 0, 0.0645, 0.25], ["C", "8f", 0.0327, 0.4884, 0.3171], ["C", "8f", 0.031, 0.3003, 0.3214], ["C", "8f", 0.064, 0.3948, 0.3896], ["C", "8f", 0.1105, 0.2099, 0.5178], ["C", "8f", 0.1243, 0.3919, 0.5288], ["C", "8f", 0.1462, 0.2993, 0.5936], ["C", "8f", 0.187, 0.1238, 0.9036], ["C", "8f", 0.2106, 0.2111, 0.9977], ["O", "8f", 0.1165, 0.0508, 0.9168], ["O", "8f", 0.1665, 0.0427, 0.1811], ["O", "8f", 0.2363, 0.1259, 0.8203]], "relaxed_in": "r²SCAN+rVV10", "starting_structure": "a measured one from the Crystallography Open Database"}, "values": {"band_gap_eV": 3.69, "gap_type": "indirect", "valence_top_at": "Γ", "conduction_bottom_at": "near k = (0.39, 0, −0.65)", "least_direct_gap_eV": 3.74, "least_direct_gap_at": "Γ", "band_gap_with_spin_orbit_eV": 3.69}, "ground_state": {"method": "r²SCAN+rVV10", "program": "dft", "energy_above_hull_meV_per_atom": 163, "band_gap_eV": 2.99, "magnetic_order": "none"}, "notes_on_the_results": {"notes": ["Spin–orbit coupling doesn't change the gap in r²SCAN on this structure, and so is taken not to change HSE06's.", "The remaining notes are on the crystal's structure and ground state.", "Its volume ends 6% smaller than in the measured structure from which it began. The calculation leaves out thermal and zero-point expansion."]}, "run_times": {"this_property": ["HSE06 single point with band energies (78 atoms, 18 k-points, bands at 5 k-points): 49 s on 32 vCPUs (AMD EPYC).", "r²SCAN single point, 2 runs (78 atoms): 8 s (16 k-points) and 17 s (63 k-points) on 16 vCPUs (AMD EPYC).", "r²SCAN single point with band energies, 2 runs (78 atoms, 16 k-points): 13 s (bands at 16 k-points) and 27 s (bands at 53 k-points) on 16 vCPUs (AMD EPYC).", "r²SCAN+SOC single point with band energies (78 atoms, 16 k-points, with a search for the band edges over many further k-points): 42 s on 16 vCPUs (AMD EPYC).", "Together these used 55 vCPU-minutes.", "Of these, the runs added for a study of the band edges with spin–orbit coupling (methods run: r²SCAN, r²SCAN+SOC) used 29 vCPU-minutes.", "A calculation may also rest on runs that weren't added for it."]}}